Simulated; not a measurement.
{"formula": "Ti2CrIr5", "space_group": "Pbam", "property": "magnetic ground state among collinear orders", "method": {"name": "r²SCAN", "program": "dft", "known_error": "On metals of V to Ni other than oxides and halides in our tests, it told rightly whether a magnet has a net moment or is an antiferromagnet in 82 of 96, made strong magnets' net moments 14% too large on average, and gave moments to 13 of 22 that have no magnetic order. Its competing phases and elements may have used any of our builds. Put on one zero, their energies agreed within 0.13 meV per atom in nine of ten, but about one magnetic run in fifty ended in another state."}, "notes": ["The moments are spins alone, and a site's is that within a sphere whose radius is about 0.4 of its atom's shortest bond.", "A label such as Ir1 counts that element's sites, in the structure's order.", "The values with spin–orbit coupling rest on a further run, with no atom moved and the spins started along c. All the others leave it out.", "The polarisation is averaged over about 0.1 eV.", "Moments that are too large can reverse the polarisation's sign, as they do in iron.", "r²SCAN puts the magnetic metals Cr, Fe and Co too low in energy beside many of their compounds, so one that has been made can seem unstable, most of all where that element is among its competing phases.", "In our tests r²SCAN made most magnetic metals' net moments too large, a few by over half. A weak moment can be several times too large, and even a large one may not be real."], "caution": "Some of these results are doubtful; see the notes after them.", "values": {"magnetic_order": "ferromagnetic", "kind_of_order_is_decided_in_this_method": false, "net_moment_μB_per_formula_unit": 3.01, "magnetisation_T": 0.31, "site_moments_μB": {"Ti": 0.06, "Cr": 2.78, "Ir1": -0.07, "Ir2": -0.06}, "spin_polarisation_at_fermi_level_percent": 20, "with_spin_orbit": {"sizes_of_spin_moments_μB": {"Cr": 2.76}, "net_spin_moment_μB_per_formula_unit": 2.95}, "without_it_on_the_same_k_points": {"sizes_of_spin_moments_μB": {"Cr": 2.77}, "net_spin_moment_μB_per_formula_unit": 2.95}, "list_of_orders": [{"order": "parallel spins", "energy_meV_per_magnetic_atom": 0}, {"order": "spins opposed in none of the Cr–Cr pairs at 3.92 Å and half at 6.04 Å", "energy_meV_per_magnetic_atom": 5.1}, {"order": "spins opposed in none of the Cr–Cr pairs at 3.92 Å and all at 6.04 Å", "energy_meV_per_magnetic_atom": 14.9}, {"order": "spins opposed in half of the Cr–Cr pairs at 3.92 Å and none at 6.04 Å", "energy_meV_per_magnetic_atom": 18.2}, {"order": "spins opposed in all of the Cr–Cr pairs at 3.92 Å and none at 6.04 Å", "energy_meV_per_magnetic_atom": 28}]}, "structure": {"cell": {"a": 5.408, "b": 10.798, "c": 3.915}, "sites": [["Ti", "4g", 0.2163, 0.3664, 0], ["Cr", "2b", 0, 0, 0.5], ["Ir", "2d", 0, 0.5, 0.5], ["Ir", "4g", 0.2247, 0.1189, 0], ["Ir", "4h", 0.0271, 0.751, 0.5]], "relaxed_in": "r²SCAN", "starting_structure": "a calculated one from the Alexandria database"}, "ground_state": {"method": "r²SCAN", "program": "dft", "energy_above_hull_meV_per_atom": 3}, "notes_on_the_results": {"notes": ["By their coarse meshes of k-points, the list's energies can be several meV off.", "The magnetic order is undecided, since the lowest states are too close to rank with confidence. One of them has opposed spins and no net moment, and the values are for another.", "This is the lowest state found from ten collinear starts. The list's distances and energies, per Cr, are from rougher runs with fewer k-points, on the structure relaxed from parallel spins. With the two compared states relaxed and with the full k-points, the best other state lies 0.6 meV per Cr higher. The best other state turns over less often than the simplest orders do, as with two layers up and two down, or unevenly, as with one spin in four. Against parallel spins, the lowest of the simplest lies at +17.4 meV per Cr with the full k-points. The list leaves out further states, from +28 up."]}}